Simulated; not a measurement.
{"formula": "Ba2YAlO5", "space_group": "P2_1/c", "property": "relaxed structure and formation energy", "method": {"name": "r²SCAN", "program": "dft", "known_error": "On oxides and halides in our tests, it missed measured formation enthalpies by 0.07 eV per atom and volumes by 1% on average. Its competing phases and elements may have used any of our builds. Put on one zero, their energies agreed within 0.13 meV per atom in nine of ten, but about one magnetic run in fifty ended in another state."}, "notes": ["A learned potential took the relaxation's first steps, and DFT finished it. No distortion of lower symmetry was looked for, except any that an order of spins or orbitals brings, so the crystal may be unstable against one.", "The hull is built from a list of measured and predicted phases of these elements, in the same method. Most of those were relaxed by a learned potential and then loosely by DFT, which in a few left the potential's cell as it was.", "In our tests the cohesive energies of 22 transition metals missed by 0.4 eV per atom on average, and a compound carries its elements' errors in proportion.", "A label such as Ba1 counts that element's sites, in the structure's order.", "The formation energy is relative to bcc Ba, hcp Y (ferromagnetic in r²SCAN, unlike the real metal; the moments lower that metal by about 40 meV per Y atom), fcc Al and O₂ molecules.", "Our list of phases has no other structure of this formula, so none was compared.", "The gap in r²SCAN is typically 20 to 30% too narrow, by our tests."], "structure": {"cell": {"a": 7.654, "b": 6.026, "c": 14.532, "beta": 120.25}, "sites": [["Ba", "4e", 0.1195, 0.2461, 0.1231], ["Ba", "4e", 0.3658, 0.7443, 0.3496], ["Y", "4e", 0.1397, 0.2494, 0.874], ["Al", "4e", 0.3365, 0.74, 0.082], ["O", "4e", 0.0185, 0.534, 0.7669], ["O", "4e", 0.172, 0.739, 0.6341], ["O", "4e", 0.2595, 0.5442, 0.4858], ["O", "4e", 0.2823, 0.0202, 0.516], ["O", "4e", 0.4008, 0.2398, 0.8292]], "relaxed_in": "r²SCAN", "before_relaxation": {"source": "a guess, made by putting other elements into another crystal's structure, and relaxing or resizing it with learned potentials", "space_group": "P2_1/c", "cell": {"a": 7.666, "b": 6.028, "c": 14.534, "beta": 120.25}, "sites": [["Ba", "4e", 0.1172, 0.2472, 0.1232], ["Ba", "4e", 0.3638, 0.746, 0.348], ["Y", "4e", 0.1413, 0.2486, 0.8748], ["Al", "4e", 0.3368, 0.7401, 0.0821], ["O", "4e", 0.018, 0.5328, 0.7667], ["O", "4e", 0.1714, 0.7383, 0.6337], ["O", "4e", 0.2597, 0.5454, 0.4853], ["O", "4e", 0.282, 0.021, 0.5164], ["O", "4e", 0.4007, 0.241, 0.8292]]}}, "values": {"formation_energy_eV_per_atom": -3.353, "energy_above_hull_meV_per_atom": 0, "cohesive_energy_eV_per_atom": 6.24, "band_gap_eV": 4.49, "gap_is_direct": true, "least_direct_gap_eV": 4.49, "density_g_per_cm3": 5.4, "volume_Å3_per_atom": 16.08, "magnetic_order": "none", "dimensions_of_bonding": 3, "is_polar": false, "nearest_neighbours_Å": {"Al–O": 1.76, "Y–O": 2.18, "Ba–O": 2.66}, "neighbours": {"Ba1": "10 O at 2.67 to 3.25 Å and 1 Al at 3.25 Å", "Ba2": "9 O at 2.66 to 3.25 Å [1 more O at 3.82 Å]", "Y": "6 O at 2.18 to 2.39 Å [YO₆ octahedron, angles 82 to 100°]", "Al": "4 O (1 at 1.76, 2 at 1.77 and 1 at 1.78 Å) [AlO₄ tetrahedron, angles 105 to 118°]", "O1": "2 Y at 2.18 and 2.20 Å (164° apart) and 4 Ba (2 at 2.66 to 2.67 and 2 at 3.05 to 3.07 Å)", "O2": "1 Al at 1.77 Å, 1 Y at 2.33 Å and 4 Ba at 2.71 to 3.25 Å", "O3 and O4": "1 Al at 1.77 to 1.78 Å, 1 Y at 2.26 Å and 4 Ba (2 at 2.77 to 2.81 and 2 at 3.16 to 3.25 Å)", "O5": "1 Al at 1.76 Å, 1 Y at 2.39 Å and 3 Ba (1 at 2.67, 1 at 2.96 and 1 at 3.15 Å)"}, "shortest_distances_of_other_pairs_Å": {"Ba–Y": 3.55, "Y–Al": 3.73, "Ba–Ba": 3.76}, "lowest_mixture_of_other_formulas": [{"formula": "Ba6Y2Al4O15", "space_group": "P2/c", "share_of_atoms": 0.75, "formation_energy_eV_per_atom": -3.327, "structure_is_from": "the Materials Project"}, {"formula": "BaY2O4", "space_group": "Pnma", "share_of_atoms": 0.194, "formation_energy_eV_per_atom": -3.585, "structure_is_from": "the Materials Project"}, {"formula": "BaO", "space_group": "Fm-3m", "share_of_atoms": 0.056, "formation_energy_eV_per_atom": -2.759, "structure_is_from": "the Materials Project"}], "energy_above_that_mixture_meV_per_atom": -8}, "notes_on_the_results": {"notes": ["Through its 10 O, Ba1 shares faces with 5 Ba, 4 Y and 1 Al, edges with 1 Ba and 2 Al, and corners with 9 Ba and 1 Al. Through its 9 O, Ba2 shares faces with 3 Ba and 3 Y, edges with 3 Ba, 1 Y and 3 Al, and corners with 9 Ba and 1 Al. Through its 6 O, Y shares faces with 7 Ba, an edge with 1 Ba, and corners with 2 Y (Y–O–Y 164°) and 4 Al. Through its 4 O, Al shares a face with 1 Ba, edges with 5 Ba, and corners with 2 Ba and 4 Y.", "The relaxed crystal is itself among the listed phases, one built by analogy with a form of Ba₂YFeO₅.", "No moments survive from a start with parallel spins.", "The band gap is direct, at Γ. The valence bands are as high at the zone-boundary point k = (0.5, 0, 0), to within 0.01 eV. Here k is in the reciprocal axes of the conventional cell."]}, "run_times": {"relaxation_and_ground_state": ["The learned potential PET-MAD, first guess at the structure, which DFT may not use (36 atoms): 16 s on 4 vCPUs (AMD EPYC).", "r²SCAN single point, 2 runs (36 atoms): 16 s (18 k-points, spin-polarised) and 22 s (80 k-points) on 16 vCPUs (AMD EPYC).", "r²SCAN relaxation (36 atoms, 18 k-points, 6 steps): 22 s on 16 vCPUs (AMD EPYC).", "r²SCAN single point with band energies, 2 runs (36 atoms, 18 k-points): 18 s (bands at 22 k-points) and 40 s (bands at 49 k-points) on 16 vCPUs (AMD EPYC).", "Together these used 33 vCPU-minutes."]}}